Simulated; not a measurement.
{"formula": "NaAlMo2O8", "space_group": "C2/c", "property": "elastic stiffness", "method": {"name": "r²SCAN, from the stresses under strains of about 1% with the atoms relaxed, at 0 K", "program": "dft", "known_error": "In our tests of r²SCAN on semiconductors and insulators without moments, the bulk modulus was typically 6% from the measured one (167 crystals), and the shear modulus 4%, mostly too high (57)."}, "notes": ["The constants are the independent ones, in Voigt's notation, with x along a and y in the plane of a and b.", "The first three moduli are a polycrystal's, as Hill's means of Reuss's and Voigt's bounds, and they give the sound speeds and the Debye temperature. The hydrostatic bulk modulus is a single crystal's, in the limit of zero pressure. The minimum conductivity is Cahill's estimate of what vibrations alone would carry in the same solid fully disordered, at high temperature, and isn't the crystal's.", "An elastically stable crystal can still have unstable vibrations.", "The remaining notes are on the crystal's structure and ground state.", "In a wide-gap oxide of Ti, V, Nb, Ta, Mo or W, the gap in r²SCAN is typically 0 to 15% below the measured edge of absorption, by our tests."], "structure": {"cell": {"a": 9.636, "b": 5.238, "c": 13.313, "beta": 90.49}, "sites": [["Na", "4e", 0, 0.0755, 0.25], ["Al", "4a", 0, 0, 0], ["Mo", "8f", 0.1736, 0.4655, 0.6189], ["O", "8f", 0.0731, 0.1769, 0.6126], ["O", "8f", 0.0952, 0.3001, 0.0426], ["O", "8f", 0.1518, 0.0903, 0.4202], ["O", "8f", 0.171, 0.4172, 0.2396]], "relaxed_in": "r²SCAN", "starting_structure": "a measured one from the Crystallography Open Database"}, "values": {"bulk_modulus_GPa": 44.5, "shear_modulus_GPa": 23.6, "young_modulus_GPa": 60.3, "poisson_ratio": 0.27, "elastically_stable": true, "elastic_constants_GPa": {"C11": 145, "C12": 40.6, "C13": 26.4, "C22": 65.5, "C23": 33.6, "C33": 44.4, "C44": 29.4, "C55": 22.8, "C66": 31.9, "C15": -1.7, "C25": -9.9, "C35": -6.9, "C46": -7.5}, "density_g_per_cm3": 3.66, "hydrostatic_bulk_modulus_GPa": 38.3, "bulk_modulus_bounds_GPa": [38.3, 50.7], "shear_modulus_bounds_GPa": [20.2, 27.1], "universal_anisotropy_index": 2.0, "bulk_over_shear_modulus": 1.88, "young_moduli_along_x_y_z_GPa": [118, 35.6, 26.7], "linear_compressibilities_along_x_y_z_per_TPa": [2.03, 5.99, 18.1], "longitudinal_sound_speed_km_per_s": 4.56, "transverse_sound_speed_km_per_s": 2.54, "mean_sound_speed_km_per_s": 2.83, "debye_temperature_K": 350, "minimum_lattice_thermal_conductivity_W_per_m_K": 0.92}, "measured": ["Measured: density 3.638 g/cm³ (monoclinic, theoretical density from crystal structure)."], "ground_state": {"method": "r²SCAN", "program": "dft", "energy_above_hull_meV_per_atom": 0, "magnetic_order": "none"}, "run_times": {"this_property": ["r²SCAN relaxation in a fixed cell for the elastic constants, 9 runs (24 atoms, 60 k-points): from 14 s (1 step) to 37 s (6 steps) on 16 vCPUs (AMD EPYC), summing to 3.6 min."]}}